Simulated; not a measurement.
{"formula": "URhSb", "space_group": "F-43m", "property": "Mössbauer parameters", "of": {"nucleus": "121Sb"}, "method": {"name": "r²SCAN", "program": "dft", "known_error": "In our tests its isomer shifts missed 16 measured ones by 0.5 mm/s on average, and its quadrupole couplings missed 83 measured ones of various elements, three of them Sb's, by 10% in the median."}, "notes": ["The parameters are for atoms at rest. Velocities are for the γ ray of 37.13 keV. The coupling is eQVzz, for the ground level's tabulated quadrupole moment Q of −543 mb (Stone, IAEA, INDC(NDS)-0833, 2021).", "The hyperfine field rests on the calculated magnetic order, leaves out its orbital and dipolar parts, and isn't given as a value. At Sb in Pd₂MnSb it was 15% too large (Phys. Rev. C 13, OSTI 7362589).", "The isomer shift is against InSb, from the density at the nucleus by a straight line that is fitted to the measured shifts of 16 sites. In our tests that line put InSb itself at +0.47 mm/s, and not at zero. How well it ranks similar crystals hasn't been tested.", "Spin–orbit coupling is left out, which can move the gradients at and beside U and Sb. In our tests it moved some heavy elements' by next to nothing, and Bi's in Bi₂Se₃ by over half.", "The gradients are those of the magnetic state, whose order, uneven filling of the orbitals or slight distortion can give a site a gradient or an asymmetry that the structure's symmetry forbids.", "The remaining notes are on the crystal's structure and ground state.", "A partly filled 5f shell has several states in r²SCAN, and a calculation can end in one that is up to 0.1 eV per atom above the lowest, with another gap and another ranking of the magnetic orders. In our tests, r²SCAN's volumes for metals with moments on uranium ran from 4% too small to 7% too large.", "DFT can miss strong correlation in the 5f bands of uranium, so the real states at the Fermi level may be quite different.", "r²SCAN can give a metal moments that are too large, or that the real one lacks, and can choose the wrong order."], "caution": "The crystal's structure or ground state is in some doubt; see the notes after the results.", "values": {"sites": {"Sb": {"isomer_shift_mm_per_s": 1.47, "quadrupole_coupling_mm_per_s": 0.63, "Vzz_1e21_V_per_m2": -1.44, "asymmetry": 0, "Vzz_axis": "along ⟨100⟩", "contact_hyperfine_field_T": null}}}, "structure": {"cell": {"a": 6.568}, "sites": [["U", "4a", 0, 0, 0], ["Rh", "4c", 0.25, 0.25, 0.25], ["Sb", "4b", 0.5, 0.5, 0.5]], "relaxed_in": "r²SCAN", "starting_structure": "a calculated one from the Materials Project"}, "ground_state": {"method": "r²SCAN", "program": "dft", "energy_above_hull_meV_per_atom": 0, "magnetic_order": "antiferromagnetic"}, "notes_on_the_results": {"notes": ["At Sb the calculation gives a contact hyperfine field of zero.", "By Löwdin's projections, Sb's valence shell holds 1.45 s and 3.46 p electrons, of which the p orbital along the axis of Vzz holds 1.16 electrons, and the two across it 1.15 each on average. These counts move charge from anions to cations, so they compare only between sites with like neighbours, and to about 0.03 electron. In our tests an imbalance of under 0.2 electron followed the gradient poorly. In a few test crystals an s electron was worth about −19 mm/s of shift, and a p electron +1.", "The structure's symmetry would allow no gradient at Sb, but the magnetic order, or a distortion too slight to be shown, breaks that symmetry.", "The remaining notes are on the crystal's structure and ground state.", "The ground state's moments on uranium are the spins alone, without the orbital moments that spin–orbit coupling brings. The real moments on uranium, and their order, may be quite different, and in many such metals they vanish.", "In its magnetic order, a distortion strains the crystal by up to 0.6%, which is averaged out in the structure that is given.", "Spin–orbit coupling takes the ground state's density of states at the Fermi level from 0.23 to 0.00 per eV per atom."]}, "run_times": {"this_property": ["r²SCAN single point with electric field gradients, 2 runs (12 atoms, spin-polarised): 59 s (392 k-points) and 85 s (800 k-points) on 16 vCPUs (AMD EPYC).", "r²SCAN single point (12 atoms, 864 k-points, spin-polarised): 96 s on 16 vCPUs (AMD EPYC).", "Together these used 64 vCPU-minutes."]}}